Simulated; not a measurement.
{"fragment": "N2O", "formula": "N2O", "covered_by": "Cl*, 6 in the cell, or 5.9 a nm²", "face": "Ru(0001)", "about": "Part of a network of reactions for the thermal atomic layer deposition of Ru on itself. The slab was cut from the crystal at rev-vdW-DF2's lattice (a = 2.711, c = 4.276 Å), and is 6.4 Å thick, with its lowest 50% of atoms held. In rev-vdW-DF2's tests of this slab with Cl, CO and an adatom, a finer k-mesh than the energies' moved an energy of adsorption by up to 0.01 eV (0.5%), a wider cell (where the site was the same) by 0.01 eV (0.6%), and more held layers by 0.07 eV (3.3%), where the percentages are of those energies' mean size.", "method": "Plane-wave PAW DFT in our DFT code. rev-vdW-DF2 made the structures and vibrations, from starts that learned potentials proposed, and r²SCAN+rVV10, optB88-vdW and RPBE are single points on those structures. optB88-vdW is close kin to rev-vdW-DF2, so their agreement shows little. RPBE has no dispersion, so it binds large fragments too weakly, to the slab and to each other. A star marks what is adsorbed. Energies are electronic, with no zero-point energy unless they say so. PET-MAD ran with D3 dispersion. The slab is Ru64, with its lowest 32 atoms held, in a cell of 1.02 nm² by 25 Å, with a dipole correction. Its k-mesh is 2×2 shifted for structures and 3×3 shifted for energies, which are extrapolated from a Gaussian smearing of 0.2 eV. Each energy had a search for lower electronic states. rev-vdW-DF2's also tested for a magnet, and the other methods have spin only where it found one. In a bond or a structure the slab's atoms are marked (s) and the layer's (l), and z is from the slab's highest atom under the layer alone. Atoms count as bonded within 1.22 times the sum of their covalent radii plus 0.1 Å, and hollows of different stacking aren't told apart. Wavenumbers are with the slab held still, so by the reduced mass the stretch of a bond to one of its atoms is too low, by up to about half where that atom is much the lighter. The layer is held still too, so the stretch of a heavy atom's bond to one of its light atoms can be several times too low. The layer's copies are spectators, and whatever the equation names is added to them. Every structure has that same count, which stay whole on the slab but are arranged anew, and its energy is taken against the layer alone, as its own search arranged it, which needn't be the lowest way. What is added can squeeze the spectators into the rest of a small cell, which can cost more than on a wide face at this coverage. Only a metal atom that is added, bare or in a complex, may bond to spectators, and not if one of its ligands is their like. Any other bond to one counts as another species, and so as another step. Whether such a layer would form, or last at a process's temperature, isn't tested here.", "the_layer_alone_in_rev-vdW-DF2": {"copies_by_their_bonds": {"Cl to 3 Ru": 4, "Cl to 2 Ru": 2}}, "known_errors": ["Against 9 binding energies of H, O and small molecules on Ru, Rh and Ir, derived from measurements, the mean absolute error was 0.33 eV (29% of the mean size) in rev-vdW-DF2, 0.49 (43%) in r²SCAN+rVV10, 0.33 (29%) in optB88-vdW and 0.29 (25%) in RPBE. In rev-vdW-DF2, all of them were too strong. RPBE's error is mostly that of NH₃ and two alkanes, which it binds too weakly or not at all. In rev-vdW-DF2, 7 differences between them of over 0.2 eV (0.61 on average) were 25% off, and 100% had the right sign. So rev-vdW-DF2 missed our pass mark (0.2 eV and 25%, with differences under 50% off and 85% right in sign). Trends between faces are barely tested. No measured case had a halogen, a precursor or a large ligand, or was on Mo or a compound.", "That check is of clean faces. Among spectators only two values were checked, water's binding among O on Ru and CO's barrier to burning among O on Rh (with 0.44 of a layer, against the measured 0.5), and the mean absolute error was 0.18 eV (20% of the mean size) in rev-vdW-DF2, 0.33 (37%) in r²SCAN+rVV10, 0.18 (21%) in optB88-vdW and 0.27 (30%) in RPBE. These are too few for a pass.", "A lower arrangement may exist. A fragment that is no step's reactant has seldom had such a start.", "Of 161 random states and tops on covered faces, a search twice as long from another seed found one lower by over 0.1 eV for 29 (18%), by 1.12 eV at most, and only a higher one for 25. It found one for 1 of the 2 that had none.", "In 14 random cases with no spin in the narrower cells, VASP's r²SCAN+rVV10 gave the saddles' heights over their two ends within 0.008 eV of this program's on average (1.0% of their mean size), and 0.04 eV at worst."], "search": "The learned potential PET-MAD relaxed 56 starts, and then 32 changes to the lowest. The starts brought the free molecule down onto the layer or into a hole in it, or took its poses from the clean face, so a lower form may lie behind a barrier. Another learned potential relaxed the lowest again. DFT relaxed 6 of the proposed structures.", "reaction": "N2O(g) → N2O*", "its_energy_eV": {"covered": {"rev-vdW-DF2": -0.71, "r²SCAN+rVV10": -0.79, "optB88-vdW": -0.78, "RPBE": -0.16, "range": "0.63 eV, 103% of their mean size (0.08 eV without RPBE)", "signs": "agree"}, "clean": {"rev-vdW-DF2": -1.25, "r²SCAN+rVV10": -1.47, "optB88-vdW": -1.22, "RPBE": -0.2}}, "rise_from_the_clean_face_eV": {"rev-vdW-DF2": 0.54, "r²SCAN+rVV10": 0.67, "optB88-vdW": 0.44, "RPBE": 0.04, "range": "0.63 eV, 149% of their mean size (0.23 eV without RPBE)", "signs": "agree"}, "entrance": "PET-MAD pressed the molecule through the layer onto the slab and lifted it off in several ways, and DFT relaxed only the highest point of the lowest one or two, with the height of its centre held and springs that keep its bonds from stretching far, which can raise it. A point whose layer then moved by over 0.8 Å is passed over, so the easiest way in may be lower. It lay 2.5 Å from the slab, and at -0.34 eV against the free molecule in rev-vdW-DF2. So no clear barrier over the gas was seen, but the potential may hide one further in. The layer moved by up to 0.8 Å in that relaxation, so a point further in may lie higher.", "in_rev-vdW-DF2": {"bonded": "N to 1 Ru", "bonded_on_the_clean_face": "N to 3 Ru; N to 1 Ru; O to 1 Ru", "bonds_to_the_slab_Å": {"N1–Ru(s)": [2.02]}, "own_bonds_Å": {"N1–N2": 1.14, "N2–O3": 1.19}, "bader_charge_e": -0.12, "bader_charges_e": {"N1": -0.1, "N2": 0.28, "O3": -0.3}, "work_function_eV": {"the_layer_alone": 5.26, "with_it": 5.26}, "wavenumbers_cm-1": "30 33 170 172 232 428 429 1257 2302", "to_the_nearest_spectators_Å": ["N1–Cl(l) 3.62", "N1–Cl(l) 3.64", "N1–Cl(l) 3.64"], "structure_Å": "N1 0.00 0.00 2.07; N2 0.00 0.00 3.21; O3 0.01 -0.01 4.40; Ru(s) 0.00 0.00 0.05; Cl(l) -0.74 -3.55 2.06; Cl(l) -2.70 2.44 2.06; Cl(l) 3.46 1.12 2.06"}, "doubts": ["Some of these results are doubtful; see the notes after them."], "notes_on_the_results": {"doubts": ["In rev-vdW-DF2 2 of 5 starts of N2O* on the clean face didn't stay as they were. The lowest of those became N2* + O*, 2.79 eV below the given state, which may be short-lived."]}, "run_times": ["a search for a fragment's layers with the learned potential PET-MAD (77 atoms): 969 s on 16 vCPUs (AMD EPYC).", "anneals by molecular dynamics, and relaxations with a learned potential, and not DFT (70 atoms): 92 s on one shared H100.", "relaxations with a learned potential, and not DFT, 2 runs (70 to 73 atoms): 1 s each on one shared H100.", "rev-vdW-DF2 relaxation of a slab in our DFT code, 10 runs (70 to 73 atoms): 33 to 189 s each on 16 vCPUs (AMD EPYC, Intel Xeon).", "rev-vdW-DF2 single point on a slab in our DFT code, with a search for lower electronic states, 5 runs (70 to 73 atoms): 27 to 433 s each on 16 vCPUs (AMD EPYC, Intel Xeon).", "a search for a fragment's poses with the learned potential PET-MAD (67 atoms): 562 s on 16 vCPUs (AMD EPYC).", "a search for a fragment's poses among spectators with the learned potential PET-MAD (73 atoms): 995 s on 16 vCPUs (Intel Xeon).", "r²SCAN+rVV10 single point on a slab in our DFT code, with a search for lower electronic states, 3 runs (70 to 73 atoms): 141 to 363 s each on 16 vCPUs (AMD EPYC, Intel Xeon).", "optB88-vdW single point on a slab in our DFT code, with a search for lower electronic states, 3 runs (70 to 73 atoms): 41 to 82 s each on 16 vCPUs (AMD EPYC, Intel Xeon).", "RPBE single point on a slab in our DFT code, with a search for lower electronic states, 3 runs (70 to 73 atoms): 38 to 75 s each on 16 vCPUs (AMD EPYC, Intel Xeon).", "rev-vdW-DF2 force constants of an adsorbate by finite differences in our DFT code (73 atoms): 339 s on 16 vCPUs (AMD EPYC).", "rev-vdW-DF2 relaxation with a molecule's height held in our DFT code, with the learned potential PET-MAD choosing the steps, 2 runs (73 atoms): 187 to 302 s each on 16 vCPUs (Intel Xeon)."]}